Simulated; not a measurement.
{"material": "amorphous Ge₀.₇Er₀.₃O₁.₈₅ on GaN", "family": "amorphous insulators on GaN and silicon carbide", "design": {"channel": "GaN", "host": "Ge", "guest": "Er", "share": 0.3, "nitrogen": 0}, "what": "one periodic stack of amorphous Ge₀.₇Er₀.₃O₁.₈₅ and GaN(0001), with two interfaces", "formula": "Er12Ga120Ge28H18N120O83", "method": "Quenched from the melt with the learned potential PET-MAD, and partly relaxed in r²SCAN (our DFT code) with the channel's inner planes held. The barriers use this stack's line-up, HSE06 edges for the channel, and dielectric-dependent PBE0 edges for the vibrating glass. The channel is two mirrored halves, whose backs are capped with hydrogen and face each other across a gap.", "check_against_measurements": {"summary": "Barriers for holes were compared with 18 photoemission values from three groups, mostly of simple oxides on GaN. A change of insulator within one group's values was 0.63 eV off, against 1.03 eV for predicting no change, but among the metal oxides alone it was hardly better than predicting no change. Barriers for electrons failed the same check (1.6 eV off, no better than no change), and oxynitrides, the interface's own dipole and the other properties are unchecked.", "properties": {"barrier for holes": {"bar": "missed, with an error in a change of 0.63 eV, where 0.5 was allowed and predicting no change gives 1.03", "least_change_taken_as_resolved": "0.65 eV"}}, "failed": {"barrier for electrons": "an error in a change of 1.63 eV, against a bar of 0.50 and 1.60 for predicting no change"}}, "known_limit": "Against 12 measured cases on GaN and SiC, ten of this method's conduction edges were within about 0.8 eV, as often high as low. MgO's was about 3 eV too low, and that of an oxide of Al and Ti 1.5 eV too high. So a change in the barrier for electrons between insulators was no better than predicting none. Where our DFT code holds a lanthanide's 4f shell in the core, it uses pslibrary's PAW files with an added f projector. That projector was set by agreement with VASP, so a repeat in VASP isn't wholly independent.", "caveats": ["The learned potential treated Er as Y. DFT has Er with its 4f shell in the core, so the edges leave out any 4f levels.", "By our own rule, a cell is partly crystallised if its cations' strongest Bragg peak is over half a perfect crystal's. Glassy ones have 0.15 to 0.4 of it, and some lie between.", "The hybrid's gaps of these glasses can miss those of real films by about 2 eV either way. Silica's is 9.9 eV against a measured 8.9 (Afanas'ev and Stesmans, 2000), and MgO's barriers on GaN are 2.3 eV for holes and 0.1 for electrons, against a measured 1.2 and 2.8 (Supardan and colleagues, 2019)."], "quench_ps": 13.8, "partly_crystallised": false, "strongest_bragg_peak_of_the_cations": 0.249, "barriers_ev": {"electrons": 1.263, "holes": 1.462}, "r2scan_gap_at_one_k_point_ev": 2.197, "largest_force_left_ev_angstrom": 0.046, "structure_from_learned_potential": {"lattice_angstrom": [[9.567, 5.524, 0.0], [-9.567, 5.524, 0.0], [0.0, 0.0, 46.937]], "sites_fractional": [["Ga", 0.9969, 0.501, 0.5977], ["Ga", 0.1675, 0.8341, 0.5954], ["Ga", 0.0043, 0.0039, 0.5969], ["Ga", 0.1646, 0.3374, 0.5996], ["Ga", 0.3327, 0.6678, 0.5978], ["Ga", 0.3353, 0.1695, 0.5972], ["Ga", 0.5055, 0.5035, 0.5965], ["Ga", 0.6724, 0.8374, 0.5992], ["Ga", 0.5, 0.0003, 0.599], ["Ga", 0.6697, 0.3362, 0.5951], ["Ga", 0.838, 0.6733, 0.5977], ["Ga", 0.8254, 0.1596, 0.5997], ["N", 0.1671, 0.6659, 0.584], ["N", 0.3352, 0.001, 0.5842], ["N", 0.1708, 0.1753, 0.5846], ["N", 0.3343, 0.5028, 0.5853], ["N", 0.5002, 0.8334, 0.5851], ["N", 0.5022, 0.3354, 0.5827], ["N", 0.6704, 0.6719, 0.5841], ["N", 0.8368, 0.0021, 0.5839], ["N", 0.6623, 0.1656, 0.5838], ["N", 0.8339, 0.5045, 0.5833], ["N", 0.0045, 0.8371, 0.5826], ["N", 0.9938, 0.3304, 0.5855], ["Ga", 0.1666, 0.6662, 0.5423], ["Ga", 0.3345, 0.0006, 0.5425], ["Ga", 0.1673, 0.1682, 0.5429], ["Ga", 0.3331, 0.5, 0.5429], ["Ga", 0.5005, 0.8335, 0.5431], ["Ga", 0.5003, 0.3335, 0.5419], ["Ga", 0.6677, 0.668, 0.5427], ["Ga", 0.8337, 0.0004, 0.5428], ["Ga", 0.6661, 0.166, 0.5425], ["Ga", 0.8336, 0.5011, 0.5421], ["Ga", 0.0002, 0.8337, 0.5418], ["Ga", 0.9985, 0.332, 0.5434], ["N", 0.0, 0.5, 0.5288], ["N", 0.1667, 0.8333, 0.5288], ["N", 0.0, 0.0, 0.5288], ["N", 0.1667, 0.3333, 0.5288], ["N", 0.3333, 0.6667, 0.5288], ["N", 0.3333, 0.1667, 0.5288], ["N", 0.5, 0.5, 0.5288], ["N", 0.6667, 0.8333, 0.5288], ["N", 0.5, 0.0, 0.5288], ["N", 0.6667, 0.3333, 0.5288], ["N", 0.8333, 0.6667, 0.5288], ["N", 0.8333, 0.1667, 0.5288], ["Ga", 0.0, 0.5, 0.4871], ["Ga", 0.1667, 0.8333, 0.4871], ["Ga", 0.0, 0.0, 0.4871], ["Ga", 0.1667, 0.3333, 0.4871], ["Ga", 0.3333, 0.6667, 0.4871], ["Ga", 0.3333, 0.1667, 0.4871], ["Ga", 0.5, 0.5, 0.4871], ["Ga", 0.6667, 0.8333, 0.4871], ["Ga", 0.5, 0.0, 0.4871], ["Ga", 0.6667, 0.3333, 0.4871], ["Ga", 0.8333, 0.6667, 0.4871], ["Ga", 0.8333, 0.1667, 0.4871], ["N", 0.1667, 0.6667, 0.4735], ["N", 0.3333, 1.0, 0.4735], ["N", 0.1667, 0.1667, 0.4735], ["N", 0.3333, 0.5, 0.4735], ["N", 0.5, 0.8333, 0.4735], ["N", 0.5, 0.3333, 0.4735], ["N", 0.6667, 0.6667, 0.4735], ["N", 0.8333, 1.0, 0.4735], ["N", 0.6667, 0.1667, 0.4735], ["N", 0.8333, 0.5, 0.4735], ["N", 0.0, 0.8333, 0.4735], ["N", 1.0, 0.3333, 0.4735], ["Ga", 0.1667, 0.6667, 0.4318], ["Ga", 0.3333, 1.0, 0.4318], ["Ga", 0.1667, 0.1667, 0.4318], ["Ga", 0.3333, 0.5, 0.4318], ["Ga", 0.5, 0.8333, 0.4318], ["Ga", 0.5, 0.3333, 0.4318], ["Ga", 0.6667, 0.6667, 0.4318], ["Ga", 0.8333, 1.0, 0.4318], ["Ga", 0.6667, 0.1667, 0.4318], ["Ga", 0.8333, 0.5, 0.4318], ["Ga", 0.0, 0.8333, 0.4318], ["Ga", 1.0, 0.3333, 0.4318], ["N", 0.0, 0.5, 0.4181], ["N", 0.1667, 0.8333, 0.4181], ["N", 0.0, 0.0, 0.4181], ["N", 0.1667, 0.3333, 0.4181], ["N", 0.3333, 0.6667, 0.4181], ["N", 0.3333, 0.1667, 0.4181], ["N", 0.5, 0.5, 0.4181], ["N", 0.6667, 0.8333, 0.4181], ["N", 0.5, 0.0, 0.4181], ["N", 0.6667, 0.3333, 0.4181], ["N", 0.8333, 0.6667, 0.4181], ["N", 0.8333, 0.1667, 0.4181], ["Ga", 0.0, 0.5, 0.3764], ["Ga", 0.1667, 0.8333, 0.3764], ["Ga", 0.0, 0.0, 0.3764], ["Ga", 0.1667, 0.3333, 0.3764], ["Ga", 0.3333, 0.6667, 0.3764], ["Ga", 0.3333, 0.1667, 0.3764], ["Ga", 0.5, 0.5, 0.3764], ["Ga", 0.6667, 0.8333, 0.3764], ["Ga", 0.5, 0.0, 0.3764], ["Ga", 0.6667, 0.3333, 0.3764], ["Ga", 0.8333, 0.6667, 0.3764], ["Ga", 0.8333, 0.1667, 0.3764], ["N", 0.1667, 0.6667, 0.3628], ["N", 0.3333, 1.0, 0.3628], ["N", 0.1667, 0.1667, 0.3628], ["N", 0.3333, 0.5, 0.3628], ["N", 0.5, 0.8333, 0.3628], ["N", 0.5, 0.3333, 0.3628], ["N", 0.6667, 0.6667, 0.3628], ["N", 0.8333, 1.0, 0.3628], ["N", 0.6667, 0.1667, 0.3628], ["N", 0.8333, 0.5, 0.3628], ["N", 0.0, 0.8333, 0.3628], ["N", 1.0, 0.3333, 0.3628], ["H", 0.3333, 1.0, 0.3411], ["H", 0.1667, 0.1667, 0.3411], ["H", 0.3333, 0.5, 0.3411], ["H", 0.5, 0.8333, 0.3411], ["H", 0.6667, 0.6667, 0.3411], ["H", 0.6667, 0.1667, 0.3411], ["H", 0.8333, 0.5, 0.3411], ["H", 0.0, 0.8333, 0.3411], ["H", 1.0, 0.3333, 0.3411], ["Ga", 0.9985, 0.4893, 0.998], ["Ga", 0.1658, 0.8307, 0.9998], ["Ga", 0.9987, 0.9957, 0.9987], ["Ga", 0.1695, 0.3294, 0.0012], ["Ga", 0.3342, 0.6613, 0.0005], ["Ga", 0.3298, 0.1605, 0.0032], ["Ga", 0.5028, 0.4983, 0.003], ["Ga", 0.6697, 0.8291, 0.0007], ["Ga", 0.4981, 0.9969, 0.9991], ["Ga", 0.6663, 0.3306, 0.9986], ["Ga", 0.8373, 0.6626, 0.0029], ["Ga", 0.8277, 0.1553, 0.9994], ["N", 0.165, 0.6585, 0.0127], ["N", 0.3326, 0.9943, 0.0148], ["N", 0.1628, 0.1607, 0.0143], ["N", 0.3348, 0.4975, 0.0148], ["N", 0.501, 0.8306, 0.0122], ["N", 0.5002, 0.3304, 0.0141], ["N", 0.668, 0.6635, 0.0154], ["N", 0.8339, 0.9947, 0.0141], ["N", 0.6656, 0.1636, 0.013], ["N", 0.835, 0.4914, 0.0134], ["N", 0.0006, 0.8333, 0.0141], ["N", 0.998, 0.3238, 0.0125], ["Ga", 0.1659, 0.6653, 0.0546], ["Ga", 0.3333, 0.9984, 0.0557], ["Ga", 0.1654, 0.1654, 0.0556], ["Ga", 0.3334, 0.5, 0.056], ["Ga", 0.5003, 0.8335, 0.0548], ["Ga", 0.5009, 0.333, 0.0557], ["Ga", 0.6671, 0.6669, 0.0562], ["Ga", 0.8341, 0.9997, 0.0553], ["Ga", 0.6665, 0.1663, 0.0546], ["Ga", 0.8336, 0.4978, 0.0551], ["Ga", 0.0008, 0.8345, 0.0554], ["Ga", 0.9992, 0.3322, 0.0547], ["N", 0.0, 0.5, 0.069], ["N", 0.1667, 0.8333, 0.069], ["N", 0.0, 0.0, 0.069], ["N", 0.1667, 0.3333, 0.069], ["N", 0.3333, 0.6667, 0.069], ["N", 0.3333, 0.1667, 0.069], ["N", 0.5, 0.5, 0.069], ["N", 0.6667, 0.8333, 0.069], ["N", 0.5, 0.0, 0.069], ["N", 0.6667, 0.3333, 0.069], ["N", 0.8333, 0.6667, 0.069], ["N", 0.8333, 0.1667, 0.069], ["Ga", 0.0, 0.5, 0.1107], ["Ga", 0.1667, 0.8333, 0.1107], ["Ga", 0.0, 0.0, 0.1107], ["Ga", 0.1667, 0.3333, 0.1107], ["Ga", 0.3333, 0.6667, 0.1107], ["Ga", 0.3333, 0.1667, 0.1107], ["Ga", 0.5, 0.5, 0.1107], ["Ga", 0.6667, 0.8333, 0.1107], ["Ga", 0.5, 0.0, 0.1107], ["Ga", 0.6667, 0.3333, 0.1107], ["Ga", 0.8333, 0.6667, 0.1107], ["Ga", 0.8333, 0.1667, 0.1107], ["N", 0.1667, 0.6667, 0.1243], ["N", 0.3333, 1.0, 0.1243], ["N", 0.1667, 0.1667, 0.1243], ["N", 0.3333, 0.5, 0.1243], ["N", 0.5, 0.8333, 0.1243], ["N", 0.5, 0.3333, 0.1243], ["N", 0.6667, 0.6667, 0.1243], ["N", 0.8333, 1.0, 0.1243], ["N", 0.6667, 0.1667, 0.1243], ["N", 0.8333, 0.5, 0.1243], ["N", 0.0, 0.8333, 0.1243], ["N", 1.0, 0.3333, 0.1243], ["Ga", 0.1667, 0.6667, 0.166], ["Ga", 0.3333, 1.0, 0.166], ["Ga", 0.1667, 0.1667, 0.166], ["Ga", 0.3333, 0.5, 0.166], ["Ga", 0.5, 0.8333, 0.166], ["Ga", 0.5, 0.3333, 0.166], ["Ga", 0.6667, 0.6667, 0.166], ["Ga", 0.8333, 1.0, 0.166], ["Ga", 0.6667, 0.1667, 0.166], ["Ga", 0.8333, 0.5, 0.166], ["Ga", 0.0, 0.8333, 0.166], ["Ga", 1.0, 0.3333, 0.166], ["N", 0.0, 0.5, 0.1796], ["N", 0.1667, 0.8333, 0.1796], ["N", 0.0, 0.0, 0.1796], ["N", 0.1667, 0.3333, 0.1796], ["N", 0.3333, 0.6667, 0.1796], ["N", 0.3333, 0.1667, 0.1796], ["N", 0.5, 0.5, 0.1796], ["N", 0.6667, 0.8333, 0.1796], ["N", 0.5, 0.0, 0.1796], ["N", 0.6667, 0.3333, 0.1796], ["N", 0.8333, 0.6667, 0.1796], ["N", 0.8333, 0.1667, 0.1796], ["Ga", 0.0, 0.5, 0.2213], ["Ga", 0.1667, 0.8333, 0.2213], ["Ga", 0.0, 0.0, 0.2213], ["Ga", 0.1667, 0.3333, 0.2213], ["Ga", 0.3333, 0.6667, 0.2213], ["Ga", 0.3333, 0.1667, 0.2213], ["Ga", 0.5, 0.5, 0.2213], ["Ga", 0.6667, 0.8333, 0.2213], ["Ga", 0.5, 0.0, 0.2213], ["Ga", 0.6667, 0.3333, 0.2213], ["Ga", 0.8333, 0.6667, 0.2213], ["Ga", 0.8333, 0.1667, 0.2213], ["N", 0.1667, 0.6667, 0.235], ["N", 0.3333, 1.0, 0.235], ["N", 0.1667, 0.1667, 0.235], ["N", 0.3333, 0.5, 0.235], ["N", 0.5, 0.8333, 0.235], ["N", 0.5, 0.3333, 0.235], ["N", 0.6667, 0.6667, 0.235], ["N", 0.8333, 1.0, 0.235], ["N", 0.6667, 0.1667, 0.235], ["N", 0.8333, 0.5, 0.235], ["N", 0.0, 0.8333, 0.235], ["N", 1.0, 0.3333, 0.235], ["H", 0.3333, 1.0, 0.2567], ["H", 0.1667, 0.1667, 0.2567], ["H", 0.3333, 0.5, 0.2567], ["H", 0.5, 0.8333, 0.2567], ["H", 0.6667, 0.6667, 0.2567], ["H", 0.6667, 0.1667, 0.2567], ["H", 0.8333, 0.5, 0.2567], ["H", 0.0, 0.8333, 0.2567], ["H", 1.0, 0.3333, 0.2567], ["O", 0.9063, 0.5823, 0.7883], ["O", 0.0163, 0.6986, 0.7439], ["Er", 0.667, 0.3908, 0.9063], ["Er", 0.4931, 0.9088, 0.7214], ["O", 0.8136, 0.6341, 0.965], ["O", 0.6388, 0.0622, 0.8128], ["O", 0.6938, 0.7271, 0.8646], ["O", 0.4778, 0.0042, 0.96], ["Ge", 0.8994, 0.7234, 0.7685], ["Er", 0.9082, 0.7776, 0.8848], ["O", 0.6757, 0.8464, 0.6377], ["O", 0.2043, 0.3715, 0.7404], ["O", 0.6492, 0.9507, 0.8665], ["O", 0.0377, 0.4815, 0.8603], ["O", 0.149, 0.8124, 0.9622], ["Ge", 0.1217, 0.6694, 0.8634], ["O", 0.0111, 0.4696, 0.9583], ["O", 0.6771, 0.353, 0.7278], ["Ge", 0.6031, 0.6403, 0.8334], ["O", 0.2237, 0.8311, 0.7991], ["Ge", 0.4768, 0.153, 0.9485], ["O", 0.3471, 0.4094, 0.9145], ["Ge", 0.6554, 0.4623, 0.7027], ["O", 0.6543, 0.7814, 0.8095], ["O", 0.7936, 0.904, 0.9112], ["O", 0.1755, 0.8402, 0.6365], ["Ge", 0.3073, 0.8246, 0.6559], ["O", 0.8734, 0.7048, 0.6357], ["O", 0.4361, 0.6054, 0.78], ["O", 0.3963, 0.0574, 0.7263], ["O", 0.2121, 0.0479, 0.8329], ["O", 0.9183, 0.13, 0.7336], ["O", 0.4566, 0.3405, 0.7443], ["Ge", 0.8442, 0.4398, 0.6577], ["O", 0.6586, 0.0502, 0.6903], ["Ge", 0.1183, 0.0807, 0.8613], ["O", 0.6341, 0.1233, 0.7493], ["Ge", 0.2832, 0.2717, 0.7534], ["Ge", 0.9775, 0.3559, 0.9264], ["O", 0.8289, 0.3397, 0.9116], ["Ge", 0.9656, 0.3982, 0.8278], ["O", 0.1715, 0.1047, 0.743], ["Ge", 0.6494, 0.9702, 0.6565], ["O", 0.151, 0.3614, 0.6383], ["O", 0.7934, 0.3608, 0.8251], ["O", 0.4516, 0.1989, 0.9148], ["Er", 0.3855, 0.2967, 0.8262], ["O", 0.0387, 0.0048, 0.6347], ["Er", 0.789, 0.0121, 0.8289], ["O", 0.2968, 0.8345, 0.692], ["O", 0.1168, 0.0128, 0.8954], ["O", 0.2196, 0.3425, 0.9631], ["Er", 0.0308, 0.2622, 0.7765], ["O", 0.0426, 0.8718, 0.6854], ["O", 0.1446, 0.4814, 0.9125], ["Er", 0.1762, 0.6806, 0.9364], ["Er", 0.1551, 0.9192, 0.7227], ["Er", 0.2099, 0.1776, 0.9285], ["O", 0.6302, 0.6058, 0.7082], ["Ge", 0.0133, 0.8524, 0.6502], ["O", 0.6294, 0.3098, 0.9595], ["Ge", 0.6928, 0.6653, 0.9485], ["O", 0.0023, 0.0203, 0.9584], ["O", 0.3706, 0.4938, 0.677], ["O", 0.4827, 0.1726, 0.7828], ["O", 0.7138, 0.64, 0.7667], ["O", 0.5239, 0.491, 0.6348], ["Er", 0.3164, 0.699, 0.7994], ["Ge", 0.3485, 0.4959, 0.9456], ["Ge", 0.2385, 0.5341, 0.7273], ["O", 0.3797, 0.1802, 0.6351], ["O", 0.0918, 0.7148, 0.8972], ["Ge", 0.5484, 0.0513, 0.7833], ["O", 0.6483, 0.5203, 0.8191], ["Ge", 0.5069, 0.6409, 0.6933], ["O", 0.2248, 0.2642, 0.8607], ["O", 0.3263, 0.1501, 0.9641], ["O", 0.5113, 0.3296, 0.6844], ["Ge", 0.5147, 0.2121, 0.7442], ["O", 0.7117, 0.6184, 0.9145], ["O", 0.2493, 0.2846, 0.7899], ["O", 0.4496, 0.8789, 0.771], ["O", 0.8882, 0.0393, 0.7855], ["O", 0.4268, 0.5235, 0.8401], ["O", 0.5588, 0.3246, 0.8593], ["O", 0.9631, 0.2415, 0.8239], ["O", 0.873, 0.3298, 0.6775], ["Ge", 0.6077, 0.7128, 0.7719], ["O", 0.7905, 0.1081, 0.9611], ["Ge", 0.8606, 0.9723, 0.7507], ["O", 0.4168, 0.6561, 0.7243], ["Ge", 0.2259, 0.4968, 0.6618], ["O", 0.9288, 0.8649, 0.7424], ["O", 0.5159, 0.5335, 0.9621], ["Ge", 0.717, 0.4434, 0.8429], ["O", 0.9892, 0.5261, 0.636], ["O", 0.991, 0.1984, 0.9225], ["O", 0.9494, 0.3854, 0.7515], ["O", 0.9442, 0.9668, 0.8533], ["O", 0.7541, 0.1207, 0.6355], ["Er", 0.2923, 0.505, 0.877], ["Ge", 0.8641, 0.0303, 0.9403], ["O", 0.2935, 0.6621, 0.6411], ["Ge", 0.0154, 0.5549, 0.7648], ["O", 0.4718, 0.6923, 0.9015], ["Ge", 0.1175, 0.8761, 0.8162], ["O", 0.3346, 0.6374, 0.9598], ["O", 0.5419, 0.8044, 0.6826], ["O", 0.0471, 0.7628, 0.8466], ["O", 0.1992, 0.6225, 0.7538], ["O", 0.8134, 0.5487, 0.8712], ["O", 0.2812, 0.6921, 0.851], ["O", 0.9732, 0.8509, 0.797], ["O", 0.8074, 0.5383, 0.6823], ["O", 0.672, 0.8599, 0.7485], ["Er", 0.8106, 0.2371, 0.7168], ["O", 0.4726, 0.9465, 0.6399], ["Ge", 0.6314, 0.8218, 0.8884], ["Ge", 0.5096, 0.3381, 0.6477], ["O", 0.6793, 0.3548, 0.636], ["O", 0.7029, 0.821, 0.9616], ["O", 0.1511, 0.5124, 0.6943], ["O", 0.0868, 0.4955, 0.7999]]}, "structure_after_r2scan": {"lattice_angstrom": [[9.567, 5.524, 0.0], [-9.567, 5.524, 0.0], [0.0, 0.0, 46.937]], "sites_fractional": [["Ga", 0.9965, 0.5017, 0.598], ["Ga", 0.167, 0.835, 0.5955], ["Ga", 0.004, 0.0051, 0.5969], ["Ga", 0.1655, 0.3396, 0.5997], ["Ga", 0.3329, 0.6692, 0.5978], ["Ga", 0.3354, 0.1702, 0.5972], ["Ga", 0.5056, 0.5042, 0.5964], ["Ga", 0.6709, 0.8387, 0.5993], ["Ga", 0.4991, 0.0008, 0.5985], ["Ga", 0.6699, 0.3368, 0.5955], ["Ga", 0.8381, 0.6748, 0.5979], ["Ga", 0.8268, 0.161, 0.6001], ["N", 0.1667, 0.6667, 0.5842], ["N", 0.3348, 0.0018, 0.5841], ["N", 0.171, 0.1765, 0.5847], ["N", 0.3349, 0.5044, 0.5852], ["N", 0.4993, 0.8345, 0.5848], ["N", 0.5027, 0.3358, 0.5827], ["N", 0.6707, 0.6735, 0.5843], ["N", 0.8363, 0.003, 0.584], ["N", 0.6633, 0.1662, 0.5842], ["N", 0.8336, 0.5055, 0.5835], ["N", 0.0045, 0.8383, 0.5826], ["N", 0.9946, 0.3319, 0.5856], ["Ga", 0.1666, 0.6662, 0.5424], ["Ga", 0.3343, 0.0007, 0.5424], ["Ga", 0.1673, 0.1685, 0.543], ["Ga", 0.3331, 0.5002, 0.5429], ["Ga", 0.5003, 0.8335, 0.5429], ["Ga", 0.5004, 0.3335, 0.5419], ["Ga", 0.6679, 0.6684, 0.5428], ["Ga", 0.8336, 0.0005, 0.5429], ["Ga", 0.6663, 0.1661, 0.5426], ["Ga", 0.8336, 0.5013, 0.5423], ["Ga", 0.0001, 0.8339, 0.5419], ["Ga", 0.9986, 0.3322, 0.5435], ["N", 0.0, 0.5, 0.5288], ["N", 0.1667, 0.8333, 0.5288], ["N", 0.0, 0.0, 0.5288], ["N", 0.1667, 0.3333, 0.5288], ["N", 0.3333, 0.6667, 0.5288], ["N", 0.3333, 0.1667, 0.5288], ["N", 0.5, 0.5, 0.5288], ["N", 0.6667, 0.8333, 0.5288], ["N", 0.5, 0.0, 0.5288], ["N", 0.6667, 0.3333, 0.5288], ["N", 0.8333, 0.6667, 0.5288], ["N", 0.8333, 0.1667, 0.5288], ["Ga", 0.0, 0.5, 0.4871], ["Ga", 0.1667, 0.8333, 0.4871], ["Ga", 0.0, 0.0, 0.4871], ["Ga", 0.1667, 0.3333, 0.4871], ["Ga", 0.3333, 0.6667, 0.4871], ["Ga", 0.3333, 0.1667, 0.4871], ["Ga", 0.5, 0.5, 0.4871], ["Ga", 0.6667, 0.8333, 0.4871], ["Ga", 0.5, 0.0, 0.4871], ["Ga", 0.6667, 0.3333, 0.4871], ["Ga", 0.8333, 0.6667, 0.4871], ["Ga", 0.8333, 0.1667, 0.4871], ["N", 0.1667, 0.6667, 0.4735], ["N", 0.3333, 1.0, 0.4735], ["N", 0.1667, 0.1667, 0.4735], ["N", 0.3333, 0.5, 0.4735], ["N", 0.5, 0.8333, 0.4735], ["N", 0.5, 0.3333, 0.4735], ["N", 0.6667, 0.6667, 0.4735], ["N", 0.8333, 1.0, 0.4735], ["N", 0.6667, 0.1667, 0.4735], ["N", 0.8333, 0.5, 0.4735], ["N", 0.0, 0.8333, 0.4735], ["N", 1.0, 0.3333, 0.4735], ["Ga", 0.1667, 0.6667, 0.4318], ["Ga", 0.3333, 1.0, 0.4318], ["Ga", 0.1667, 0.1667, 0.4318], ["Ga", 0.3333, 0.5, 0.4318], ["Ga", 0.5, 0.8333, 0.4318], ["Ga", 0.5, 0.3333, 0.4318], ["Ga", 0.6667, 0.6667, 0.4318], ["Ga", 0.8333, 1.0, 0.4318], ["Ga", 0.6667, 0.1667, 0.4318], ["Ga", 0.8333, 0.5, 0.4318], ["Ga", 0.0, 0.8333, 0.4318], ["Ga", 1.0, 0.3333, 0.4318], ["N", 0.0, 0.5, 0.4181], ["N", 0.1667, 0.8333, 0.4181], ["N", 0.0, 0.0, 0.4181], ["N", 0.1667, 0.3333, 0.4181], ["N", 0.3333, 0.6667, 0.4181], ["N", 0.3333, 0.1667, 0.4181], ["N", 0.5, 0.5, 0.4181], ["N", 0.6667, 0.8333, 0.4181], ["N", 0.5, 0.0, 0.4181], ["N", 0.6667, 0.3333, 0.4181], ["N", 0.8333, 0.6667, 0.4181], ["N", 0.8333, 0.1667, 0.4181], ["Ga", 0.0, 0.5, 0.3764], ["Ga", 0.1667, 0.8333, 0.3764], ["Ga", 0.0, 0.0, 0.3764], ["Ga", 0.1667, 0.3333, 0.3764], ["Ga", 0.3333, 0.6667, 0.3764], ["Ga", 0.3333, 0.1667, 0.3764], ["Ga", 0.5, 0.5, 0.3764], ["Ga", 0.6667, 0.8333, 0.3764], ["Ga", 0.5, 0.0, 0.3764], ["Ga", 0.6667, 0.3333, 0.3764], ["Ga", 0.8333, 0.6667, 0.3764], ["Ga", 0.8333, 0.1667, 0.3764], ["N", 0.1667, 0.6667, 0.3628], ["N", 0.3333, 1.0, 0.3628], ["N", 0.1667, 0.1667, 0.3628], ["N", 0.3333, 0.5, 0.3628], ["N", 0.5, 0.8333, 0.3628], ["N", 0.5, 0.3333, 0.3628], ["N", 0.6667, 0.6667, 0.3628], ["N", 0.8333, 1.0, 0.3628], ["N", 0.6667, 0.1667, 0.3628], ["N", 0.8333, 0.5, 0.3628], ["N", 0.0, 0.8333, 0.3628], ["N", 1.0, 0.3333, 0.3628], ["H", 0.3333, 1.0, 0.3411], ["H", 0.1667, 0.1667, 0.3411], ["H", 0.3333, 0.5, 0.3411], ["H", 0.5, 0.8333, 0.3411], ["H", 0.6667, 0.6667, 0.3411], ["H", 0.6667, 0.1667, 0.3411], ["H", 0.8333, 0.5, 0.3411], ["H", 0.0, 0.8333, 0.3411], ["H", 1.0, 0.3333, 0.3411], ["Ga", 0.9982, 0.4915, 0.9975], ["Ga", 0.1659, 0.8326, 0.9997], ["Ga", 0.9985, 0.9987, 0.9982], ["Ga", 0.1688, 0.3308, 0.0013], ["Ga", 0.3328, 0.6639, 0.0001], ["Ga", 0.3289, 0.162, 0.0028], ["Ga", 0.5025, 0.4996, 0.0033], ["Ga", 0.669, 0.8304, 0.0004], ["Ga", 0.498, 0.0001, 0.9983], ["Ga", 0.6658, 0.3326, 0.9986], ["Ga", 0.8373, 0.6646, 0.0025], ["Ga", 0.8269, 0.1571, 0.9992], ["N", 0.1641, 0.6597, 0.0127], ["N", 0.3329, 0.9967, 0.0146], ["N", 0.1626, 0.1624, 0.0142], ["N", 0.3347, 0.5, 0.0145], ["N", 0.5005, 0.8329, 0.0118], ["N", 0.4992, 0.3316, 0.0142], ["N", 0.6679, 0.665, 0.0153], ["N", 0.8334, 0.9962, 0.0139], ["N", 0.6654, 0.1655, 0.013], ["N", 0.8351, 0.4938, 0.0132], ["N", 0.0007, 0.8358, 0.0137], ["N", 0.9976, 0.326, 0.0122], ["Ga", 0.1657, 0.6654, 0.0546], ["Ga", 0.3334, 0.9988, 0.0555], ["Ga", 0.1653, 0.1654, 0.0556], ["Ga", 0.3333, 0.5004, 0.0559], ["Ga", 0.5002, 0.834, 0.0546], ["Ga", 0.5006, 0.333, 0.0557], ["Ga", 0.6672, 0.6672, 0.0562], ["Ga", 0.8341, 0.9999, 0.0552], ["Ga", 0.6663, 0.1665, 0.0546], ["Ga", 0.8337, 0.4982, 0.0549], ["Ga", 0.0008, 0.8349, 0.0552], ["Ga", 0.999, 0.3325, 0.0545], ["N", 0.0, 0.5, 0.069], ["N", 0.1667, 0.8333, 0.069], ["N", 0.0, 0.0, 0.069], ["N", 0.1667, 0.3333, 0.069], ["N", 0.3333, 0.6667, 0.069], ["N", 0.3333, 0.1667, 0.069], ["N", 0.5, 0.5, 0.069], ["N", 0.6667, 0.8333, 0.069], ["N", 0.5, 0.0, 0.069], ["N", 0.6667, 0.3333, 0.069], ["N", 0.8333, 0.6667, 0.069], ["N", 0.8333, 0.1667, 0.069], ["Ga", 0.0, 0.5, 0.1107], ["Ga", 0.1667, 0.8333, 0.1107], ["Ga", 0.0, 0.0, 0.1107], ["Ga", 0.1667, 0.3333, 0.1107], ["Ga", 0.3333, 0.6667, 0.1107], ["Ga", 0.3333, 0.1667, 0.1107], ["Ga", 0.5, 0.5, 0.1107], ["Ga", 0.6667, 0.8333, 0.1107], ["Ga", 0.5, 0.0, 0.1107], ["Ga", 0.6667, 0.3333, 0.1107], ["Ga", 0.8333, 0.6667, 0.1107], ["Ga", 0.8333, 0.1667, 0.1107], ["N", 0.1667, 0.6667, 0.1243], ["N", 0.3333, 1.0, 0.1243], ["N", 0.1667, 0.1667, 0.1243], ["N", 0.3333, 0.5, 0.1243], ["N", 0.5, 0.8333, 0.1243], ["N", 0.5, 0.3333, 0.1243], ["N", 0.6667, 0.6667, 0.1243], ["N", 0.8333, 1.0, 0.1243], ["N", 0.6667, 0.1667, 0.1243], ["N", 0.8333, 0.5, 0.1243], ["N", 0.0, 0.8333, 0.1243], ["N", 1.0, 0.3333, 0.1243], ["Ga", 0.1667, 0.6667, 0.166], ["Ga", 0.3333, 1.0, 0.166], ["Ga", 0.1667, 0.1667, 0.166], ["Ga", 0.3333, 0.5, 0.166], ["Ga", 0.5, 0.8333, 0.166], ["Ga", 0.5, 0.3333, 0.166], ["Ga", 0.6667, 0.6667, 0.166], ["Ga", 0.8333, 1.0, 0.166], ["Ga", 0.6667, 0.1667, 0.166], ["Ga", 0.8333, 0.5, 0.166], ["Ga", 0.0, 0.8333, 0.166], ["Ga", 1.0, 0.3333, 0.166], ["N", 0.0, 0.5, 0.1796], ["N", 0.1667, 0.8333, 0.1796], ["N", 0.0, 0.0, 0.1796], ["N", 0.1667, 0.3333, 0.1796], ["N", 0.3333, 0.6667, 0.1796], ["N", 0.3333, 0.1667, 0.1796], ["N", 0.5, 0.5, 0.1796], ["N", 0.6667, 0.8333, 0.1796], ["N", 0.5, 0.0, 0.1796], ["N", 0.6667, 0.3333, 0.1796], ["N", 0.8333, 0.6667, 0.1796], ["N", 0.8333, 0.1667, 0.1796], ["Ga", 0.0, 0.5, 0.2213], ["Ga", 0.1667, 0.8333, 0.2213], ["Ga", 0.0, 0.0, 0.2213], ["Ga", 0.1667, 0.3333, 0.2213], ["Ga", 0.3333, 0.6667, 0.2213], ["Ga", 0.3333, 0.1667, 0.2213], ["Ga", 0.5, 0.5, 0.2213], ["Ga", 0.6667, 0.8333, 0.2213], ["Ga", 0.5, 0.0, 0.2213], ["Ga", 0.6667, 0.3333, 0.2213], ["Ga", 0.8333, 0.6667, 0.2213], ["Ga", 0.8333, 0.1667, 0.2213], ["N", 0.1667, 0.6667, 0.235], ["N", 0.3333, 1.0, 0.235], ["N", 0.1667, 0.1667, 0.235], ["N", 0.3333, 0.5, 0.235], ["N", 0.5, 0.8333, 0.235], ["N", 0.5, 0.3333, 0.235], ["N", 0.6667, 0.6667, 0.235], ["N", 0.8333, 1.0, 0.235], ["N", 0.6667, 0.1667, 0.235], ["N", 0.8333, 0.5, 0.235], ["N", 0.0, 0.8333, 0.235], ["N", 1.0, 0.3333, 0.235], ["H", 0.3333, 1.0, 0.2567], ["H", 0.1667, 0.1667, 0.2567], ["H", 0.3333, 0.5, 0.2567], ["H", 0.5, 0.8333, 0.2567], ["H", 0.6667, 0.6667, 0.2567], ["H", 0.6667, 0.1667, 0.2567], ["H", 0.8333, 0.5, 0.2567], ["H", 0.0, 0.8333, 0.2567], ["H", 1.0, 0.3333, 0.2567], ["O", 0.9041, 0.5957, 0.788], ["O", 0.0161, 0.7125, 0.7439], ["Er", 0.662, 0.399, 0.9043], ["Er", 0.4897, 0.9179, 0.7213], ["O", 0.8165, 0.6419, 0.9645], ["O", 0.6263, 0.0574, 0.8123], ["O", 0.6893, 0.7392, 0.8649], ["O", 0.4801, 0.014, 0.9593], ["Ge", 0.8993, 0.7385, 0.7688], ["Er", 0.9005, 0.7854, 0.8838], ["O", 0.6664, 0.8508, 0.6375], ["O", 0.2014, 0.3827, 0.7414], ["O", 0.6564, 0.973, 0.8676], ["O", 0.0082, 0.4895, 0.8592], ["O", 0.1547, 0.8166, 0.9621], ["Ge", 0.1084, 0.6738, 0.8639], ["O", 0.0101, 0.4762, 0.9574], ["O", 0.6701, 0.356, 0.7281], ["Ge", 0.5959, 0.6517, 0.8338], ["O", 0.2336, 0.8503, 0.8025], ["Ge", 0.4774, 0.1623, 0.948], ["O", 0.342, 0.4188, 0.9144], ["Ge", 0.6516, 0.4662, 0.7029], ["O", 0.6539, 0.7963, 0.8106], ["O", 0.7929, 0.9113, 0.9114], ["O", 0.1759, 0.8445, 0.6365], ["Ge", 0.3101, 0.8328, 0.6557], ["O", 0.8748, 0.708, 0.636], ["O", 0.4348, 0.6203, 0.7814], ["O", 0.3874, 0.0617, 0.726], ["O", 0.209, 0.0648, 0.8341], ["O", 0.9135, 0.1431, 0.7346], ["O", 0.4496, 0.3448, 0.7446], ["Ge", 0.8432, 0.4414, 0.6584], ["O", 0.65, 0.0648, 0.6903], ["Ge", 0.1109, 0.0938, 0.8621], ["O", 0.6239, 0.1247, 0.7493], ["Ge", 0.2778, 0.2806, 0.7544], ["Ge", 0.9712, 0.3641, 0.925], ["O", 0.8196, 0.3458, 0.9112], ["Ge", 0.951, 0.4094, 0.8263], ["O", 0.1649, 0.1144, 0.7437], ["Ge", 0.6518, 0.9808, 0.6573], ["O", 0.1584, 0.3708, 0.6384], ["O", 0.7771, 0.3681, 0.8224], ["O", 0.452, 0.2119, 0.9146], ["Er", 0.3735, 0.3096, 0.8277], ["O", 0.0352, 0.0063, 0.6348], ["Er", 0.786, 0.0268, 0.8288], ["O", 0.3037, 0.8397, 0.6917], ["O", 0.1118, 0.0261, 0.896], ["O", 0.217, 0.3449, 0.963], ["Er", 0.0254, 0.2739, 0.7766], ["O", 0.0486, 0.8782, 0.6857], ["O", 0.134, 0.4896, 0.9098], ["Er", 0.1693, 0.6825, 0.9354], ["Er", 0.1516, 0.9323, 0.7239], ["Er", 0.2108, 0.187, 0.9286], ["O", 0.6299, 0.6104, 0.7096], ["Ge", 0.0142, 0.8562, 0.6507], ["O", 0.6281, 0.3177, 0.9598], ["Ge", 0.6917, 0.668, 0.9484], ["O", 0.0047, 0.0314, 0.9579], ["O", 0.3808, 0.5118, 0.6765], ["O", 0.4721, 0.1731, 0.7826], ["O", 0.7138, 0.6573, 0.768], ["O", 0.5251, 0.4911, 0.6345], ["Er", 0.306, 0.7045, 0.7987], ["Ge", 0.3478, 0.4994, 0.9466], ["Ge", 0.2382, 0.5446, 0.7273], ["O", 0.3782, 0.1812, 0.6352], ["O", 0.0778, 0.7184, 0.8979], ["Ge", 0.5354, 0.0504, 0.7831], ["O", 0.6336, 0.5278, 0.8188], ["Ge", 0.5129, 0.6539, 0.6946], ["O", 0.2168, 0.2783, 0.861], ["O", 0.324, 0.1551, 0.9635], ["O", 0.5075, 0.334, 0.6846], ["Ge", 0.5062, 0.2156, 0.7444], ["O", 0.7063, 0.6215, 0.9141], ["O", 0.2428, 0.2958, 0.7908], ["O", 0.4372, 0.8796, 0.7698], ["O", 0.8892, 0.0526, 0.7862], ["O", 0.4199, 0.5338, 0.8409], ["O", 0.5494, 0.3327, 0.8591], ["O", 0.9494, 0.253, 0.8224], ["O", 0.8748, 0.338, 0.6797], ["Ge", 0.6061, 0.7288, 0.7731], ["O", 0.7895, 0.1117, 0.961], ["Ge", 0.8587, 0.9854, 0.7515], ["O", 0.4166, 0.6674, 0.7246], ["Ge", 0.2313, 0.5063, 0.6618], ["O", 0.9252, 0.8771, 0.7422], ["O", 0.514, 0.5353, 0.9623], ["Ge", 0.705, 0.4508, 0.8415], ["O", 0.9871, 0.5248, 0.6362], ["O", 0.989, 0.2088, 0.9216], ["O", 0.9419, 0.3939, 0.7515], ["O", 0.9378, 0.9783, 0.8535], ["O", 0.7672, 0.1293, 0.6368], ["Er", 0.2957, 0.5223, 0.878], ["Ge", 0.8675, 0.0417, 0.9394], ["O", 0.2967, 0.6702, 0.6409], ["Ge", 0.0103, 0.5647, 0.7642], ["O", 0.4697, 0.7071, 0.9003], ["Ge", 0.121, 0.893, 0.8175], ["O", 0.3279, 0.6392, 0.9592], ["O", 0.5637, 0.8234, 0.6855], ["O", 0.0437, 0.7787, 0.8476], ["O", 0.195, 0.6307, 0.7537], ["O", 0.8008, 0.559, 0.8696], ["O", 0.2656, 0.6884, 0.852], ["O", 0.9833, 0.8689, 0.7962], ["O", 0.8012, 0.5408, 0.6818], ["O", 0.6696, 0.8745, 0.7494], ["Er", 0.8017, 0.2423, 0.718], ["O", 0.475, 0.9547, 0.6396], ["Ge", 0.6316, 0.8384, 0.8884], ["Ge", 0.5092, 0.3386, 0.6479], ["O", 0.6784, 0.3535, 0.6365], ["O", 0.6987, 0.8211, 0.9615], ["O", 0.1543, 0.5209, 0.694], ["O", 0.0797, 0.5065, 0.7994]]}, "definitions": "The barrier for holes is the channel's valence edge less the insulator's, and that for electrons is the insulator's conduction edge less the channel's. By our own rule, the glass's valence edge passes over one filled level for every 20 anions, which in oxides usually puts it 0.2 to 0.7 eV under the highest, and with nitrogen can put it further. Its conduction edge passes over up to as many empty levels that are spread over fewer than ten atoms.", "run_times": ["r²SCAN and HSE06 on the channel's crystal in our DFT code (4 atoms): 11 s on 16 vCPUs (Intel Xeon).", "melt, quench and vibrations of the glass with PET-MAD, 6 runs (114 atoms): 1,905 to 2,795 s each on 4 vCPUs (AMD EPYC).", "r²SCAN relaxation of the glass in our DFT code, 6 runs (114 atoms): 158 to 923 s each on 16 vCPUs (AMD EPYC, Intel Xeon).", "levels of the glass in our DFT code, once with HSE06 and twice with dielectric-dependent PBE0, 6 runs (114 atoms): 340 to 651 s each on 16 vCPUs (AMD EPYC, Intel Xeon).", "melt and quench of the insulator on the channel with PET-MAD, 10 runs (291 atoms): 856 to 1,694 s each on 16 vCPUs (AMD EPYC, Intel Xeon).", "r²SCAN relaxation of the stack in our DFT code, 10 runs (381 atoms): 420 to 1,597 s each on 16 vCPUs (AMD EPYC, Intel Xeon)."]}